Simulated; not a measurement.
{"formula": "TlAg2AsO4", "space_group": "I-42m", "property": "spin–orbit splittings at the band edges", "method": {"name": "r²SCAN with spin–orbit coupling", "program": "dft", "known_error": "In our tests on 11 semiconductors with no atom heavier than tellurium, r²SCAN's split-off energies were typically 5% under the measured ones (in Carrier and Wei, arXiv:cond-mat/0403409), while its gaps are usually too narrow, and its spin splittings have had only one test against measurement (Sakano et al., arXiv:1205.3005)."}, "notes": ["The bands, and so the gap, were made self-consistent with spin–orbit coupling, with no atom moved.", "Coordinates of k are in the reciprocal axes of the conventional cell.", "The remaining notes are on the crystal's structure and ground state.", "r²SCAN puts Cu's and Ag's filled d levels too high, so such a compound's gap is typically 0.8 to 1.5 eV too narrow, and can close."], "values": {"r²SCAN_gap_without_the_coupling_eV": 1.99, "r²SCAN_gap_with_the_coupling_eV": 1.89, "valence_top_at": "zone-boundary point k = (0, 0, 1)", "conduction_bottom_at": "near k = (0.49, 0, 0.51)", "valence_spin_splitting_meV": 0, "valence_spin_splitting_coefficient_α_eV_Å": "under 0.05", "conduction_spin_splitting_meV": 4, "conduction_spin_splitting_coefficient_α_eV_Å": 0.17}, "structure": {"cell": {"a": 5.87, "c": 7.334}, "sites": [["Tl", "2a", 0, 0, 0], ["Ag", "4d", 0, 0.5, 0.25], ["As", "2b", 0, 0, 0.5], ["O", "8i", 0.1683, 0.1683, 0.3676]], "relaxed_in": "r²SCAN", "starting_structure": "a calculated one from the Alexandria database"}, "ground_state": {"method": "r²SCAN", "program": "dft", "energy_above_hull_meV_per_atom": 0, "magnetic_order": "none"}, "notes_on_the_results": {"notes": ["Without the coupling, neither edge is a threefold level that lies clear of the other bands, so no split-off energy is given.", "Spins at the valence edge: the band's two branches lie within 1 meV of each other. Near the zone-boundary point k = (0, 0, 1) they have no splitting that is linear in k, or one with a coefficient under 0.05 eV Å. The fit gives about 0.010, which is too small to be resolved here.", "Spins at the conduction edge: the band's two branches lie 4.3 meV apart. The edge lies 0.014 Å⁻¹ from the zone-boundary point k = (0.5, 0, 0.5), where time reversal makes them meet, and under 1 meV lower than the band there. Near that point they part by 2αk, with a linear coefficient α of 0.17 eV Å along [1 0 −2], 0.11 along [0 1 0], and next to nothing at right angles to both. The spins turn the opposite way to k as k goes round the point, in Dresselhaus's pattern. Their component along any one axis makes up at most 72% of their squared length, with each direction of k weighted by its splitting squared. The points that are equivalent to it, or nearly, have other axes, and over them all the share is 51%. Rashba's pattern makes up 2% of the spins' squared length, with the same weights."]}, "run_times": {"this_property": ["r²SCAN+SOC single point with band energies (8 atoms, 75 k-points, with a search for the band edges over many further k-points): 10 s on 16 vCPUs (AMD EPYC)."]}}